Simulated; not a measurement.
{"formula": "YTiCo", "space_group": "P4/nmm", "property": "relaxed structure and formation energy", "method": {"name": "r²SCAN", "program": "dft", "known_error": "On alloys and other crystals with few anions or none in our tests, it missed measured formation enthalpies by 0.05 eV per atom and volumes by 1.5% on average. Its competing phases and elements may have used any of our builds. Put on one zero, their energies agreed within 0.13 meV per atom in nine of ten, but about one magnetic run in fifty ended in another state."}, "notes": ["A learned potential took the relaxation's first steps, and DFT finished it. No distortion of lower symmetry was looked for, except any that an order of spins or orbitals brings, so the crystal may be unstable against one.", "The hull is built from a list of measured and predicted phases of these elements, in the same method. Most of those were relaxed by a learned potential and then loosely by DFT, which in a few left the potential's cell as it was.", "In our tests the cohesive energies of 22 transition metals missed by 0.4 eV per atom on average, and a compound carries its elements' errors in proportion.", "The states at the Fermi level are averaged over about 0.1 eV.", "The formation energy is relative to hcp Y (ferromagnetic in r²SCAN, unlike the real metal; the moments lower that metal by about 40 meV per Y atom), ω-Ti (lower in r²SCAN than its usual form) and ferromagnetic fcc Co (lower in r²SCAN than its usual form).", "Our list of phases has no other structure of this formula, so none was compared.", "r²SCAN puts the magnetic metals Cr, Fe and Co too low in energy beside many of their compounds, so one that has been made can seem unstable, most of all where that element is among its competing phases. In our tests, the formation energies of CoSb, Co₂P, Zr₂Co, HfCo₂, FeGe, FeSi and Cr₃Si lay about 0.1 to 0.2 eV per atom above measured ones, but those of Pt's alloys with Cr or Fe (CrPt₃, FePt, FePt₃ and Fe₃Pt) lay about as far below.", "This is the lowest state found from ten collinear starts."], "values": {"formation_energy_eV_per_atom": -0.122, "energy_above_hull_meV_per_atom": 150, "cohesive_energy_eV_per_atom": 4.63, "band_gap_eV": 0.0, "states_at_fermi_level_per_eV_per_atom": 1.34, "unenhanced_sommerfeld_coefficient_mJ_per_K2_per_mol_of_atoms": 3.17, "density_g_per_cm3": 5.73, "volume_Å3_per_atom": 18.89, "magnetic_order": "none", "dimensions_of_bonding": 3, "is_polar": false, "nearest_neighbours_Å": {"Ti–Co": 2.44, "Y–Co": 2.79}, "neighbours": {"Y": "5 Co (1 at 2.79 and 4 at 3.20 Å), 4 Ti at 3.12 Å and 4 Y at 3.45 Å", "Ti": "4 Co at 2.44 Å, 4 Ti at 3.01 Å and 4 Y at 3.12 Å [distorted cuboctahedron]", "Co": "4 Ti at 2.44 Å and 5 Y (1 at 2.79 and 4 at 3.20 Å)"}, "shortest_distances_of_other_pairs_Å": {"Co–Co": 3.83}, "lowest_mixture_of_other_formulas": [{"formula": "TiCo", "space_group": "Pm-3m", "share_of_atoms": 0.667, "formation_energy_eV_per_atom": -0.408, "structure_is_from": "the Materials Project"}, {"formula": "Y", "share_of_atoms": 0.333}], "energy_above_that_mixture_meV_per_atom": 150}, "structure": {"origin_choice": 2, "cell": {"a": 4.254, "c": 6.264}, "sites": [["Y", "2c", 0.25, 0.25, 0.3653], ["Ti", "2a", 0.75, 0.25, 0], ["Co", "2c", 0.25, 0.25, 0.8106]], "relaxed_in": "r²SCAN", "before_relaxation": {"source": "a calculated one from the Alexandria database", "space_group": "P4/nmm", "origin_choice": 2, "cell": {"a": 4.264, "c": 6.318}, "sites": [["Y", "2c", 0.25, 0.25, 0.364], ["Ti", "2a", 0.75, 0.25, 0], ["Co", "2c", 0.25, 0.25, 0.8093]]}}, "notes_on_the_results": {"notes": ["The relaxed crystal is itself among the listed phases, one from Alexandria."]}, "run_times": {"relaxation_and_ground_state": ["The learned potential PET-OMat, first guess at the structure, which DFT may not use (6 atoms): 8 s on 4 vCPUs (AMD EPYC).", "r²SCAN single point, 20 runs: from 6 s (6 atoms, 256 k-points, light settings) to 82 s (6 atoms, 768 k-points, spin-polarised) on 4 vCPUs (AMD EPYC), summing to 9.8 min.", "r²SCAN single point, 2 runs (12 atoms, 128 k-points, spin-polarised, light settings): 16 to 19 s each on 16 vCPUs (AMD EPYC).", "r²SCAN relaxation, 2 runs (6 atoms, 384 k-points, spin-polarised, 5 steps): 11 to 15 s each on 16 vCPUs (AMD EPYC).", "r²SCAN single point with band energies (6 atoms, 392 k-points, bands at 186 k-points): 14 s on 4 vCPUs (AMD EPYC).", "Together these used 57 vCPU-minutes."]}}